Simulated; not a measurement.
{"material": "amorphous Ti₀.₇Sr₀.₃O₁.₂₄N₀.₃₁ on 4H-SiC", "family": "amorphous insulators on GaN and silicon carbide", "design": {"channel": "4H-SiC", "host": "Ti", "guest": "Sr", "share": 0.3, "nitrogen": 0.2}, "what": "one periodic stack of amorphous Ti₀.₇Sr₀.₃O₁.₂₄N₀.₃₁ and 4H-SiC(0001), with two interfaces", "formula": "Sr12Ti28C120H24N14O59Si120", "method": "Quenched from the melt with the learned potential PET-MAD, and partly relaxed in r²SCAN with the channel's inner planes held. The barriers use this stack's line-up, HSE06 edges for the channel, and dielectric-dependent PBE0 edges for the vibrating glass. The channel is two mirrored halves, whose backs are capped with hydrogen and face each other across a gap.", "check_against_measurements": {"summary": "Barriers for holes were compared with 18 photoemission values from three groups, mostly of simple oxides on GaN. A change of insulator within one group's values was 0.63 eV off, against 1.03 eV for predicting no change, but among the metal oxides alone it was hardly better than predicting no change. Barriers for electrons failed the same check (1.6 eV off, no better than no change), and oxynitrides, the interface's own dipole and the other properties are unchecked.", "properties": {"barrier for holes": {"bar": "missed, with an error in a change of 0.63 eV, where 0.5 was allowed and predicting no change gives 1.03", "least_change_taken_as_resolved": "0.65 eV"}}, "failed": {"barrier for electrons": "an error in a change of 1.63 eV, against a bar of 0.50 and 1.60 for predicting no change"}}, "known_limit": "Against 12 measured cases on GaN and SiC, ten of this method's conduction edges were within about 0.8 eV, as often high as low. MgO's was about 3 eV too low, and that of an oxide of Al and Ti 1.5 eV too high. So a change in the barrier for electrons between insulators was no better than predicting none.", "caveats": ["By our own rule, a cell is partly crystallised if its cations' strongest Bragg peak is over half a perfect crystal's. Glassy ones have 0.15 to 0.4 of it, and some lie between.", "The hybrid's gaps of these glasses can miss those of real films by about 2 eV either way. Silica's is 9.9 eV against a measured 8.9 (Afanas'ev and Stesmans, 2000), and MgO's barriers on GaN are 2.3 eV for holes and 0.1 for electrons, against a measured 1.2 and 2.8 (Supardan and colleagues, 2019)."], "quench_ps": 14.4, "partly_crystallised": false, "strongest_bragg_peak_of_the_cations": 0.249, "barriers_ev": {"electrons": 0.107, "holes": 1.015}, "r2scan_gap_at_one_k_point_ev": 1.136, "largest_force_left_ev_angstrom": 0.424, "structure_from_learned_potential": {"lattice_angstrom": [[9.228, 5.328, 0.0], [-9.228, 5.328, 0.0], [0.0, 0.0, 45.478]], "sites_fractional": [["Si", 0.0014, 0.5017, 0.6003], ["Si", 0.1702, 0.8387, 0.6036], ["Si", 0.0031, 0.0048, 0.6047], ["Si", 0.1675, 0.3343, 0.6017], ["Si", 0.3376, 0.669, 0.6027], ["Si", 0.3348, 0.1688, 0.6031], ["Si", 0.5046, 0.5005, 0.6022], ["Si", 0.6701, 0.8354, 0.6023], ["Si", 0.5016, 0.0026, 0.6037], ["Si", 0.6673, 0.3339, 0.604], ["Si", 0.8385, 0.671, 0.6048], ["Si", 0.8316, 0.1664, 0.6034], ["C", 0.1704, 0.6707, 0.5891], ["C", 0.3355, 0.0024, 0.589], ["C", 0.1684, 0.1682, 0.5889], ["C", 0.3365, 0.5021, 0.5888], ["C", 0.502, 0.8354, 0.5895], ["C", 0.502, 0.3333, 0.5888], ["C", 0.6703, 0.6686, 0.5892], ["C", 0.8363, 0.0027, 0.5892], ["C", 0.6675, 0.1682, 0.5893], ["C", 0.8335, 0.5013, 0.5893], ["C", 0.0032, 0.8378, 0.5899], ["C", 0.999, 0.3325, 0.5885], ["Si", 0.1676, 0.668, 0.5473], ["Si", 0.3336, 0.0005, 0.5475], ["Si", 0.1668, 0.1664, 0.5474], ["Si", 0.334, 0.5004, 0.5472], ["Si", 0.5001, 0.8337, 0.5475], ["Si", 0.5003, 0.333, 0.5474], ["Si", 0.6676, 0.667, 0.5476], ["Si", 0.8342, 0.0006, 0.5476], ["Si", 0.6666, 0.167, 0.5476], ["Si", 0.8327, 0.5001, 0.5476], ["Si", 0.0005, 0.8344, 0.548], ["Si", 0.9992, 0.3324, 0.547], ["C", 0.1667, 0.5, 0.5335], ["C", 0.3333, 0.8333, 0.5335], ["C", 0.1667, 1.0, 0.5335], ["C", 0.3333, 0.3333, 0.5335], ["C", 0.5, 0.6667, 0.5335], ["C", 0.5, 0.1667, 0.5335], ["C", 0.6667, 0.5, 0.5335], ["C", 0.8333, 0.8333, 0.5335], ["C", 0.6667, 1.0, 0.5335], ["C", 0.8333, 0.3333, 0.5335], ["C", 0.0, 0.6667, 0.5335], ["C", 0.0, 0.1667, 0.5335], ["Si", 0.1667, 0.5, 0.4919], ["Si", 0.3333, 0.8333, 0.4919], ["Si", 0.1667, 1.0, 0.4919], ["Si", 0.3333, 0.3333, 0.4919], ["Si", 0.5, 0.6667, 0.4919], ["Si", 0.5, 0.1667, 0.4919], ["Si", 0.6667, 0.5, 0.4919], ["Si", 0.8333, 0.8333, 0.4919], ["Si", 0.6667, 1.0, 0.4919], ["Si", 0.8333, 0.3333, 0.4919], ["Si", 0.0, 0.6667, 0.4919], ["Si", 0.0, 0.1667, 0.4919], ["C", 0.1667, 0.6667, 0.478], ["C", 0.3333, 0.0, 0.478], ["C", 0.1667, 0.1667, 0.478], ["C", 0.3333, 0.5, 0.478], ["C", 0.5, 0.8333, 0.478], ["C", 0.5, 0.3333, 0.478], ["C", 0.6667, 0.6667, 0.478], ["C", 0.8333, 0.0, 0.478], ["C", 0.6667, 0.1667, 0.478], ["C", 0.8333, 0.5, 0.478], ["C", 0.0, 0.8333, 0.478], ["C", 0.0, 0.3333, 0.478], ["Si", 0.1667, 0.6667, 0.4365], ["Si", 0.3333, 0.0, 0.4365], ["Si", 0.1667, 0.1667, 0.4365], ["Si", 0.3333, 0.5, 0.4365], ["Si", 0.5, 0.8333, 0.4365], ["Si", 0.5, 0.3333, 0.4365], ["Si", 0.6667, 0.6667, 0.4365], ["Si", 0.8333, 0.0, 0.4365], ["Si", 0.6667, 0.1667, 0.4365], ["Si", 0.8333, 0.5, 0.4365], ["Si", 0.0, 0.8333, 0.4365], ["Si", 0.0, 0.3333, 0.4365], ["C", 1.0, 0.5, 0.4228], ["C", 0.1667, 0.8333, 0.4228], ["C", 0.0, 0.0, 0.4228], ["C", 0.1667, 0.3333, 0.4228], ["C", 0.3333, 0.6667, 0.4228], ["C", 0.3333, 0.1667, 0.4228], ["C", 0.5, 0.5, 0.4228], ["C", 0.6667, 0.8333, 0.4228], ["C", 0.5, 1.0, 0.4228], ["C", 0.6667, 0.3333, 0.4228], ["C", 0.8333, 0.6667, 0.4228], ["C", 0.8333, 0.1667, 0.4228], ["Si", 1.0, 0.5, 0.3811], ["Si", 0.1667, 0.8333, 0.3811], ["Si", 0.0, 0.0, 0.3811], ["Si", 0.1667, 0.3333, 0.3811], ["Si", 0.3333, 0.6667, 0.3811], ["Si", 0.3333, 0.1667, 0.3811], ["Si", 0.5, 0.5, 0.3811], ["Si", 0.6667, 0.8333, 0.3811], ["Si", 0.5, 1.0, 0.3811], ["Si", 0.6667, 0.3333, 0.3811], ["Si", 0.8333, 0.6667, 0.3811], ["Si", 0.8333, 0.1667, 0.3811], ["C", 0.1667, 0.6667, 0.3673], ["C", 0.3333, 0.0, 0.3673], ["C", 0.1667, 0.1667, 0.3673], ["C", 0.3333, 0.5, 0.3673], ["C", 0.5, 0.8333, 0.3673], ["C", 0.5, 0.3333, 0.3673], ["C", 0.6667, 0.6667, 0.3673], ["C", 0.8333, 0.0, 0.3673], ["C", 0.6667, 0.1667, 0.3673], ["C", 0.8333, 0.5, 0.3673], ["C", 0.0, 0.8333, 0.3673], ["C", 0.0, 0.3333, 0.3673], ["H", 0.1667, 0.6667, 0.3437], ["H", 0.3333, 0.0, 0.3437], ["H", 0.1667, 0.1667, 0.3437], ["H", 0.3333, 0.5, 0.3437], ["H", 0.5, 0.8333, 0.3437], ["H", 0.5, 0.3333, 0.3437], ["H", 0.6667, 0.6667, 0.3437], ["H", 0.8333, 0.0, 0.3437], ["H", 0.6667, 0.1667, 0.3437], ["H", 0.8333, 0.5, 0.3437], ["H", 0.0, 0.8333, 0.3437], ["H", 0.0, 0.3333, 0.3437], ["Si", 0.9952, 0.5015, 0.9999], ["Si", 0.1635, 0.8349, 0.9995], ["Si", 0.9994, 0.0055, 0.9988], ["Si", 0.1641, 0.3407, 0.0005], ["Si", 0.3333, 0.6676, 0.9997], ["Si", 0.3328, 0.1694, 0.009], ["Si", 0.4938, 0.4942, 0.9985], ["Si", 0.6669, 0.8329, 0.0002], ["Si", 0.4966, 0.0014, 0.9994], ["Si", 0.6664, 0.3323, 0.9986], ["Si", 0.8332, 0.6677, 0.0003], ["Si", 0.825, 0.1594, 0.9989], ["C", 0.166, 0.6689, 0.0135], ["C", 0.3297, 0.9995, 0.0141], ["C", 0.1658, 0.1719, 0.0135], ["C", 0.332, 0.5018, 0.014], ["C", 0.4989, 0.835, 0.0131], ["C", 0.5006, 0.3339, 0.0148], ["C", 0.6629, 0.6632, 0.0128], ["C", 0.833, 0.9993, 0.0141], ["C", 0.663, 0.1646, 0.0135], ["C", 0.8308, 0.5004, 0.014], ["C", 0.9998, 0.8383, 0.0133], ["C", 0.9932, 0.3317, 0.0131], ["Si", 0.1663, 0.6667, 0.0551], ["Si", 0.333, 0.999, 0.0563], ["Si", 0.1657, 0.1677, 0.0562], ["Si", 0.3333, 0.5009, 0.0553], ["Si", 0.5001, 0.8338, 0.055], ["Si", 0.5012, 0.3345, 0.0563], ["Si", 0.6658, 0.6659, 0.0548], ["Si", 0.8331, 0.9995, 0.0553], ["Si", 0.6666, 0.1662, 0.0549], ["Si", 0.833, 0.4998, 0.0552], ["Si", 0.9995, 0.834, 0.055], ["Si", 0.9983, 0.3332, 0.055], ["C", 0.1667, 0.5, 0.0691], ["C", 0.3333, 0.8333, 0.0691], ["C", 0.1667, 1.0, 0.0691], ["C", 0.3333, 0.3333, 0.0691], ["C", 0.5, 0.6667, 0.0691], ["C", 0.5, 0.1667, 0.0691], ["C", 0.6667, 0.5, 0.0691], ["C", 0.8333, 0.8333, 0.0691], ["C", 0.6667, 1.0, 0.0691], ["C", 0.8333, 0.3333, 0.0691], ["C", 0.0, 0.6667, 0.0691], ["C", 0.0, 0.1667, 0.0691], ["Si", 0.1667, 0.5, 0.1107], ["Si", 0.3333, 0.8333, 0.1107], ["Si", 0.1667, 1.0, 0.1107], ["Si", 0.3333, 0.3333, 0.1107], ["Si", 0.5, 0.6667, 0.1107], ["Si", 0.5, 0.1667, 0.1107], ["Si", 0.6667, 0.5, 0.1107], ["Si", 0.8333, 0.8333, 0.1107], ["Si", 0.6667, 1.0, 0.1107], ["Si", 0.8333, 0.3333, 0.1107], ["Si", 0.0, 0.6667, 0.1107], ["Si", 0.0, 0.1667, 0.1107], ["C", 0.1667, 0.6667, 0.1246], ["C", 0.3333, 0.0, 0.1246], ["C", 0.1667, 0.1667, 0.1246], ["C", 0.3333, 0.5, 0.1246], ["C", 0.5, 0.8333, 0.1246], ["C", 0.5, 0.3333, 0.1246], ["C", 0.6667, 0.6667, 0.1246], ["C", 0.8333, 0.0, 0.1246], ["C", 0.6667, 0.1667, 0.1246], ["C", 0.8333, 0.5, 0.1246], ["C", 0.0, 0.8333, 0.1246], ["C", 0.0, 0.3333, 0.1246], ["Si", 0.1667, 0.6667, 0.1661], ["Si", 0.3333, 0.0, 0.1661], ["Si", 0.1667, 0.1667, 0.1661], ["Si", 0.3333, 0.5, 0.1661], ["Si", 0.5, 0.8333, 0.1661], ["Si", 0.5, 0.3333, 0.1661], ["Si", 0.6667, 0.6667, 0.1661], ["Si", 0.8333, 0.0, 0.1661], ["Si", 0.6667, 0.1667, 0.1661], ["Si", 0.8333, 0.5, 0.1661], ["Si", 0.0, 0.8333, 0.1661], ["Si", 0.0, 0.3333, 0.1661], ["C", 1.0, 0.5, 0.1798], ["C", 0.1667, 0.8333, 0.1798], ["C", 0.0, 0.0, 0.1798], ["C", 0.1667, 0.3333, 0.1798], ["C", 0.3333, 0.6667, 0.1798], ["C", 0.3333, 0.1667, 0.1798], ["C", 0.5, 0.5, 0.1798], ["C", 0.6667, 0.8333, 0.1798], ["C", 0.5, 1.0, 0.1798], ["C", 0.6667, 0.3333, 0.1798], ["C", 0.8333, 0.6667, 0.1798], ["C", 0.8333, 0.1667, 0.1798], ["Si", 1.0, 0.5, 0.2215], ["Si", 0.1667, 0.8333, 0.2215], ["Si", 0.0, 0.0, 0.2215], ["Si", 0.1667, 0.3333, 0.2215], ["Si", 0.3333, 0.6667, 0.2215], ["Si", 0.3333, 0.1667, 0.2215], ["Si", 0.5, 0.5, 0.2215], ["Si", 0.6667, 0.8333, 0.2215], ["Si", 0.5, 1.0, 0.2215], ["Si", 0.6667, 0.3333, 0.2215], ["Si", 0.8333, 0.6667, 0.2215], ["Si", 0.8333, 0.1667, 0.2215], ["C", 0.1667, 0.6667, 0.2353], ["C", 0.3333, 0.0, 0.2353], ["C", 0.1667, 0.1667, 0.2353], ["C", 0.3333, 0.5, 0.2353], ["C", 0.5, 0.8333, 0.2353], ["C", 0.5, 0.3333, 0.2353], ["C", 0.6667, 0.6667, 0.2353], ["C", 0.8333, 0.0, 0.2353], ["C", 0.6667, 0.1667, 0.2353], ["C", 0.8333, 0.5, 0.2353], ["C", 0.0, 0.8333, 0.2353], ["C", 0.0, 0.3333, 0.2353], ["H", 0.1667, 0.6667, 0.2589], ["H", 0.3333, 0.0, 0.2589], ["H", 0.1667, 0.1667, 0.2589], ["H", 0.3333, 0.5, 0.2589], ["H", 0.5, 0.8333, 0.2589], ["H", 0.5, 0.3333, 0.2589], ["H", 0.6667, 0.6667, 0.2589], ["H", 0.8333, 0.0, 0.2589], ["H", 0.6667, 0.1667, 0.2589], ["H", 0.8333, 0.5, 0.2589], ["H", 0.0, 0.8333, 0.2589], ["H", 0.0, 0.3333, 0.2589], ["O", 0.9092, 0.1387, 0.7396], ["O", 0.431, 0.9559, 0.8487], ["Sr", 0.6297, 0.1994, 0.8468], ["Ti", 0.3495, 0.0052, 0.6613], ["O", 0.5708, 0.2459, 0.7997], ["Sr", 0.0828, 0.5797, 0.8153], ["O", 0.1536, 0.353, 0.9645], ["O", 0.2117, 0.2165, 0.915], ["O", 0.6987, 0.4733, 0.8509], ["O", 0.076, 0.9586, 0.89], ["N", 0.3663, 0.6936, 0.732], ["Ti", 0.3929, 0.0717, 0.7253], ["O", 0.3738, 0.2591, 0.8637], ["O", 0.814, 0.1544, 0.6399], ["O", 0.7939, 0.8363, 0.6898], ["O", 0.3377, 0.978, 0.906], ["N", 0.0081, 0.0246, 0.6429], ["N", 0.5184, 0.0388, 0.7504], ["O", 0.0727, 0.3789, 0.9127], ["Ti", 0.1619, 0.6207, 0.7314], ["O", 0.7856, 0.0964, 0.8551], ["N", 0.8897, 0.1096, 0.9116], ["O", 0.3317, 0.6609, 0.9632], ["O", 0.1886, 0.081, 0.6971], ["O", 0.1481, 0.7366, 0.8564], ["Sr", 0.3674, 0.5118, 0.7705], ["O", 0.1133, 0.3604, 0.8053], ["Sr", 0.7207, 0.5405, 0.7969], ["Ti", 0.2606, 0.9144, 0.8636], ["Ti", 0.9868, 0.9048, 0.8212], ["O", 0.0186, 0.043, 0.9635], ["O", 0.7387, 0.3985, 0.7533], ["O", 0.8527, 0.6758, 0.6399], ["Sr", 0.8556, 0.507, 0.6733], ["Ti", 0.9625, 0.2997, 0.7117], ["O", 0.4998, 0.1732, 0.6873], ["O", 0.5367, 0.8876, 0.9183], ["O", 0.3039, 0.9139, 0.6989], ["Ti", 0.4039, 0.8286, 0.7619], ["Ti", 0.7262, 0.9711, 0.9334], ["O", 0.4458, 0.2669, 0.7409], ["O", 0.027, 0.1845, 0.6926], ["Ti", 0.8897, 0.8167, 0.8883], ["Ti", 0.0117, 0.2718, 0.7713], ["O", 0.3322, 0.656, 0.6398], ["Sr", 0.5243, 0.6269, 0.9243], ["Sr", 0.7182, 0.8845, 0.7378], ["O", 0.0722, 0.219, 0.8614], ["N", 0.053, 0.4258, 0.7472], ["Ti", 0.1518, 0.5215, 0.9413], ["Ti", 0.9163, 0.2681, 0.8858], ["Ti", 0.0033, 0.6829, 0.9411], ["Ti", 0.0515, 0.1909, 0.9354], ["Ti", 0.6643, 0.1367, 0.6685], ["Ti", 0.1811, 0.1543, 0.8754], ["Ti", 0.1645, 0.1835, 0.6627], ["Ti", 0.0742, 0.8151, 0.7572], ["Sr", 0.5826, 0.8357, 0.8424], ["O", 0.6088, 0.5771, 0.7515], ["Ti", 0.7568, 0.4768, 0.8899], ["N", 0.0033, 0.5221, 0.9617], ["Sr", 0.5278, 0.6626, 0.677], ["O", 0.4925, 0.7771, 0.7897], ["O", 0.6716, 0.8345, 0.9645], ["O", 0.966, 0.9153, 0.7388], ["O", 0.7594, 0.8326, 0.9109], ["N", 0.4988, 0.0061, 0.6416], ["O", 0.7693, 0.3103, 0.8961], ["O", 0.166, 0.8399, 0.9632], ["N", 0.9721, 0.7712, 0.7936], ["O", 0.6353, 0.4815, 0.6927], ["O", 0.1856, 0.8539, 0.64], ["Sr", 0.0159, 0.8344, 0.6806], ["O", 0.4661, 0.9957, 0.964], ["O", 0.015, 0.5042, 0.6366], ["O", 0.8032, 0.2902, 0.6976], ["O", 0.6737, 0.8393, 0.6383], ["O", 0.1785, 0.0102, 0.8381], ["O", 0.1887, 0.6884, 0.9213], ["O", 0.8096, 0.1303, 0.9634], ["O", 0.5122, 0.4934, 0.6381], ["O", 0.6556, 0.3263, 0.9642], ["O", 0.9451, 0.368, 0.8498], ["O", 0.8371, 0.806, 0.8488], ["Ti", 0.666, 0.214, 0.7714], ["O", 0.3517, 0.3617, 0.6837], ["Ti", 0.9296, 0.2022, 0.8273], ["Ti", 0.165, 0.4986, 0.6547], ["N", 0.1991, 0.7357, 0.7681], ["O", 0.1027, 0.4901, 0.6926], ["O", 0.9633, 0.0526, 0.8081], ["O", 0.2307, 0.0079, 0.7527], ["N", 0.3311, 0.1703, 0.6417], ["Ti", 0.3631, 0.8701, 0.9323], ["Sr", 0.317, 0.1853, 0.7952], ["Sr", 0.4531, 0.2399, 0.9339], ["O", 0.171, 0.2359, 0.7583], ["O", 0.4731, 0.4638, 0.964], ["O", 0.6628, 0.3308, 0.6403], ["O", 0.4741, 0.458, 0.8154], ["N", 0.6808, 0.0042, 0.6887], ["N", 0.1626, 0.3401, 0.6396], ["Ti", 0.4848, 0.3416, 0.6651], ["O", 0.8616, 0.6796, 0.9648], ["Ti", 0.0849, 0.0998, 0.7286], ["O", 0.5896, 0.4488, 0.9031], ["Ti", 0.5041, 0.4555, 0.8545], ["Ti", 0.6087, 0.4316, 0.7318], ["Ti", 0.8107, 0.9747, 0.6651], ["N", 0.9015, 0.6572, 0.9047], ["N", 0.8194, 0.2111, 0.794], ["O", 0.4903, 0.6016, 0.869], ["O", 0.0228, 0.6871, 0.7237]]}, "structure_after_r2scan": {"lattice_angstrom": [[9.228, 5.328, 0.0], [-9.228, 5.328, 0.0], [0.0, 0.0, 45.478]], "sites_fractional": [["Si", 0.9996, 0.4997, 0.6005], ["Si", 0.169, 0.8366, 0.6033], ["Si", 0.0007, 0.003, 0.6047], ["Si", 0.1659, 0.3325, 0.6018], ["Si", 0.3356, 0.6664, 0.6022], ["Si", 0.3336, 0.1669, 0.6027], ["Si", 0.5033, 0.4982, 0.6019], ["Si", 0.6657, 0.8308, 0.6012], ["Si", 0.4999, 0.0013, 0.6028], ["Si", 0.6666, 0.3327, 0.6035], ["Si", 0.8368, 0.6686, 0.6043], ["Si", 0.8293, 0.1632, 0.6023], ["C", 0.1686, 0.6685, 0.5891], ["C", 0.3336, 0.0006, 0.5885], ["C", 0.1668, 0.1666, 0.5889], ["C", 0.3353, 0.4999, 0.5887], ["C", 0.4996, 0.8335, 0.5889], ["C", 0.5009, 0.3318, 0.5885], ["C", 0.6686, 0.6658, 0.5888], ["C", 0.8335, 0.9991, 0.5889], ["C", 0.6664, 0.1673, 0.5887], ["C", 0.8328, 0.5, 0.5892], ["C", 0.002, 0.8362, 0.59], ["C", 0.9978, 0.331, 0.5885], ["Si", 0.1672, 0.6676, 0.5473], ["Si", 0.3332, 0.0002, 0.5473], ["Si", 0.1665, 0.1662, 0.5474], ["Si", 0.3338, 0.4999, 0.5472], ["Si", 0.4995, 0.8333, 0.5473], ["Si", 0.5001, 0.3326, 0.5473], ["Si", 0.6673, 0.6663, 0.5474], ["Si", 0.8338, 0.9998, 0.5474], ["Si", 0.6664, 0.1669, 0.5474], ["Si", 0.8327, 0.4998, 0.5475], ["Si", 0.0004, 0.8343, 0.548], ["Si", 0.999, 0.3322, 0.5471], ["C", 0.1667, 0.5, 0.5335], ["C", 0.3333, 0.8333, 0.5335], ["C", 0.1667, 1.0, 0.5335], ["C", 0.3333, 0.3333, 0.5335], ["C", 0.5, 0.6667, 0.5335], ["C", 0.5, 0.1667, 0.5335], ["C", 0.6667, 0.5, 0.5335], ["C", 0.8333, 0.8333, 0.5335], ["C", 0.6667, 1.0, 0.5335], ["C", 0.8333, 0.3333, 0.5335], ["C", 0.0, 0.6667, 0.5335], ["C", 0.0, 0.1667, 0.5335], ["Si", 0.1667, 0.5, 0.4919], ["Si", 0.3333, 0.8333, 0.4919], ["Si", 0.1667, 1.0, 0.4919], ["Si", 0.3333, 0.3333, 0.4919], ["Si", 0.5, 0.6667, 0.4919], ["Si", 0.5, 0.1667, 0.4919], ["Si", 0.6667, 0.5, 0.4919], ["Si", 0.8333, 0.8333, 0.4919], ["Si", 0.6667, 1.0, 0.4919], ["Si", 0.8333, 0.3333, 0.4919], ["Si", 0.0, 0.6667, 0.4919], ["Si", 0.0, 0.1667, 0.4919], ["C", 0.1667, 0.6667, 0.478], ["C", 0.3333, 0.0, 0.478], ["C", 0.1667, 0.1667, 0.478], ["C", 0.3333, 0.5, 0.478], ["C", 0.5, 0.8333, 0.478], ["C", 0.5, 0.3333, 0.478], ["C", 0.6667, 0.6667, 0.478], ["C", 0.8333, 0.0, 0.478], ["C", 0.6667, 0.1667, 0.478], ["C", 0.8333, 0.5, 0.478], ["C", 0.0, 0.8333, 0.478], ["C", 0.0, 0.3333, 0.478], ["Si", 0.1667, 0.6667, 0.4365], ["Si", 0.3333, 0.0, 0.4365], ["Si", 0.1667, 0.1667, 0.4365], ["Si", 0.3333, 0.5, 0.4365], ["Si", 0.5, 0.8333, 0.4365], ["Si", 0.5, 0.3333, 0.4365], ["Si", 0.6667, 0.6667, 0.4365], ["Si", 0.8333, 0.0, 0.4365], ["Si", 0.6667, 0.1667, 0.4365], ["Si", 0.8333, 0.5, 0.4365], ["Si", 0.0, 0.8333, 0.4365], ["Si", 0.0, 0.3333, 0.4365], ["C", 1.0, 0.5, 0.4228], ["C", 0.1667, 0.8333, 0.4228], ["C", 0.0, 0.0, 0.4228], ["C", 0.1667, 0.3333, 0.4228], ["C", 0.3333, 0.6667, 0.4228], ["C", 0.3333, 0.1667, 0.4228], ["C", 0.5, 0.5, 0.4228], ["C", 0.6667, 0.8333, 0.4228], ["C", 0.5, 1.0, 0.4228], ["C", 0.6667, 0.3333, 0.4228], ["C", 0.8333, 0.6667, 0.4228], ["C", 0.8333, 0.1667, 0.4228], ["Si", 1.0, 0.5, 0.3811], ["Si", 0.1667, 0.8333, 0.3811], ["Si", 0.0, 0.0, 0.3811], ["Si", 0.1667, 0.3333, 0.3811], ["Si", 0.3333, 0.6667, 0.3811], ["Si", 0.3333, 0.1667, 0.3811], ["Si", 0.5, 0.5, 0.3811], ["Si", 0.6667, 0.8333, 0.3811], ["Si", 0.5, 1.0, 0.3811], ["Si", 0.6667, 0.3333, 0.3811], ["Si", 0.8333, 0.6667, 0.3811], ["Si", 0.8333, 0.1667, 0.3811], ["C", 0.1667, 0.6667, 0.3673], ["C", 0.3333, 0.0, 0.3673], ["C", 0.1667, 0.1667, 0.3673], ["C", 0.3333, 0.5, 0.3673], ["C", 0.5, 0.8333, 0.3673], ["C", 0.5, 0.3333, 0.3673], ["C", 0.6667, 0.6667, 0.3673], ["C", 0.8333, 0.0, 0.3673], ["C", 0.6667, 0.1667, 0.3673], ["C", 0.8333, 0.5, 0.3673], ["C", 0.0, 0.8333, 0.3673], ["C", 0.0, 0.3333, 0.3673], ["H", 0.1667, 0.6667, 0.3437], ["H", 0.3333, 0.0, 0.3437], ["H", 0.1667, 0.1667, 0.3437], ["H", 0.3333, 0.5, 0.3437], ["H", 0.5, 0.8333, 0.3437], ["H", 0.5, 0.3333, 0.3437], ["H", 0.6667, 0.6667, 0.3437], ["H", 0.8333, 0.0, 0.3437], ["H", 0.6667, 0.1667, 0.3437], ["H", 0.8333, 0.5, 0.3437], ["H", 0.0, 0.8333, 0.3437], ["H", 0.0, 0.3333, 0.3437], ["Si", 0.996, 0.5007, 0.0001], ["Si", 0.1641, 0.833, 0.9994], ["Si", 0.9991, 0.0012, 0.9994], ["Si", 0.1666, 0.3414, 0.0014], ["Si", 0.3346, 0.6662, 0.9995], ["Si", 0.3332, 0.1686, 0.009], ["Si", 0.4941, 0.4914, 0.9989], ["Si", 0.6673, 0.8324, 0.9996], ["Si", 0.4988, 0.9997, 0.9987], ["Si", 0.6676, 0.3308, 0.9981], ["Si", 0.834, 0.6663, 0.9998], ["Si", 0.8321, 0.1617, 0.9986], ["C", 0.1674, 0.6678, 0.0134], ["C", 0.3314, 0.999, 0.0135], ["C", 0.1657, 0.1703, 0.0138], ["C", 0.3343, 0.5019, 0.0144], ["C", 0.4998, 0.8339, 0.0129], ["C", 0.5019, 0.332, 0.0149], ["C", 0.664, 0.6629, 0.0124], ["C", 0.833, 0.9979, 0.014], ["C", 0.6662, 0.1636, 0.0126], ["C", 0.8308, 0.4992, 0.0138], ["C", 0.0003, 0.8356, 0.0135], ["C", 0.9957, 0.3325, 0.0138], ["Si", 0.1664, 0.6665, 0.055], ["Si", 0.3332, 0.999, 0.0561], ["Si", 0.1658, 0.1674, 0.0563], ["Si", 0.3337, 0.5011, 0.0554], ["Si", 0.5004, 0.8335, 0.0548], ["Si", 0.5013, 0.3339, 0.0563], ["Si", 0.6661, 0.6659, 0.0545], ["Si", 0.8328, 0.999, 0.0551], ["Si", 0.6672, 0.1658, 0.0545], ["Si", 0.8329, 0.4995, 0.055], ["Si", 0.9994, 0.8332, 0.055], ["Si", 0.9984, 0.3334, 0.0552], ["C", 0.1667, 0.5, 0.0691], ["C", 0.3333, 0.8333, 0.0691], ["C", 0.1667, 1.0, 0.0691], ["C", 0.3333, 0.3333, 0.0691], ["C", 0.5, 0.6667, 0.0691], ["C", 0.5, 0.1667, 0.0691], ["C", 0.6667, 0.5, 0.0691], ["C", 0.8333, 0.8333, 0.0691], ["C", 0.6667, 1.0, 0.0691], ["C", 0.8333, 0.3333, 0.0691], ["C", 0.0, 0.6667, 0.0691], ["C", 0.0, 0.1667, 0.0691], ["Si", 0.1667, 0.5, 0.1107], ["Si", 0.3333, 0.8333, 0.1107], ["Si", 0.1667, 1.0, 0.1107], ["Si", 0.3333, 0.3333, 0.1107], ["Si", 0.5, 0.6667, 0.1107], ["Si", 0.5, 0.1667, 0.1107], ["Si", 0.6667, 0.5, 0.1107], ["Si", 0.8333, 0.8333, 0.1107], ["Si", 0.6667, 1.0, 0.1107], ["Si", 0.8333, 0.3333, 0.1107], ["Si", 0.0, 0.6667, 0.1107], ["Si", 0.0, 0.1667, 0.1107], ["C", 0.1667, 0.6667, 0.1246], ["C", 0.3333, 0.0, 0.1246], ["C", 0.1667, 0.1667, 0.1246], ["C", 0.3333, 0.5, 0.1246], ["C", 0.5, 0.8333, 0.1246], ["C", 0.5, 0.3333, 0.1246], ["C", 0.6667, 0.6667, 0.1246], ["C", 0.8333, 0.0, 0.1246], ["C", 0.6667, 0.1667, 0.1246], ["C", 0.8333, 0.5, 0.1246], ["C", 0.0, 0.8333, 0.1246], ["C", 0.0, 0.3333, 0.1246], ["Si", 0.1667, 0.6667, 0.1661], ["Si", 0.3333, 0.0, 0.1661], ["Si", 0.1667, 0.1667, 0.1661], ["Si", 0.3333, 0.5, 0.1661], ["Si", 0.5, 0.8333, 0.1661], ["Si", 0.5, 0.3333, 0.1661], ["Si", 0.6667, 0.6667, 0.1661], ["Si", 0.8333, 0.0, 0.1661], ["Si", 0.6667, 0.1667, 0.1661], ["Si", 0.8333, 0.5, 0.1661], ["Si", 0.0, 0.8333, 0.1661], ["Si", 0.0, 0.3333, 0.1661], ["C", 1.0, 0.5, 0.1798], ["C", 0.1667, 0.8333, 0.1798], ["C", 0.0, 0.0, 0.1798], ["C", 0.1667, 0.3333, 0.1798], ["C", 0.3333, 0.6667, 0.1798], ["C", 0.3333, 0.1667, 0.1798], ["C", 0.5, 0.5, 0.1798], ["C", 0.6667, 0.8333, 0.1798], ["C", 0.5, 1.0, 0.1798], ["C", 0.6667, 0.3333, 0.1798], ["C", 0.8333, 0.6667, 0.1798], ["C", 0.8333, 0.1667, 0.1798], ["Si", 1.0, 0.5, 0.2215], ["Si", 0.1667, 0.8333, 0.2215], ["Si", 0.0, 0.0, 0.2215], ["Si", 0.1667, 0.3333, 0.2215], ["Si", 0.3333, 0.6667, 0.2215], ["Si", 0.3333, 0.1667, 0.2215], ["Si", 0.5, 0.5, 0.2215], ["Si", 0.6667, 0.8333, 0.2215], ["Si", 0.5, 1.0, 0.2215], ["Si", 0.6667, 0.3333, 0.2215], ["Si", 0.8333, 0.6667, 0.2215], ["Si", 0.8333, 0.1667, 0.2215], ["C", 0.1667, 0.6667, 0.2353], ["C", 0.3333, 0.0, 0.2353], ["C", 0.1667, 0.1667, 0.2353], ["C", 0.3333, 0.5, 0.2353], ["C", 0.5, 0.8333, 0.2353], ["C", 0.5, 0.3333, 0.2353], ["C", 0.6667, 0.6667, 0.2353], ["C", 0.8333, 0.0, 0.2353], ["C", 0.6667, 0.1667, 0.2353], ["C", 0.8333, 0.5, 0.2353], ["C", 0.0, 0.8333, 0.2353], ["C", 0.0, 0.3333, 0.2353], ["H", 0.1667, 0.6667, 0.2589], ["H", 0.3333, 0.0, 0.2589], ["H", 0.1667, 0.1667, 0.2589], ["H", 0.3333, 0.5, 0.2589], ["H", 0.5, 0.8333, 0.2589], ["H", 0.5, 0.3333, 0.2589], ["H", 0.6667, 0.6667, 0.2589], ["H", 0.8333, 0.0, 0.2589], ["H", 0.6667, 0.1667, 0.2589], ["H", 0.8333, 0.5, 0.2589], ["H", 0.0, 0.8333, 0.2589], ["H", 0.0, 0.3333, 0.2589], ["O", 0.8631, 0.1641, 0.742], ["O", 0.447, 0.9996, 0.8476], ["Sr", 0.6657, 0.2156, 0.8421], ["Ti", 0.347, 0.9996, 0.6617], ["O", 0.5909, 0.2455, 0.7952], ["Sr", 0.1203, 0.5821, 0.8183], ["O", 0.1562, 0.3575, 0.9657], ["O", 0.2051, 0.2141, 0.9214], ["O", 0.6913, 0.4586, 0.853], ["O", 0.0874, 0.9537, 0.8855], ["N", 0.3768, 0.6873, 0.7371], ["Ti", 0.4105, 0.0536, 0.7244], ["O", 0.3547, 0.2319, 0.8679], ["O", 0.8094, 0.1438, 0.6385], ["O", 0.7837, 0.8262, 0.6882], ["O", 0.3404, 0.9697, 0.9067], ["N", 0.0026, 0.0241, 0.6431], ["N", 0.5262, 0.0203, 0.7522], ["O", 0.0565, 0.3665, 0.9148], ["Ti", 0.1744, 0.6182, 0.7316], ["O", 0.7954, 0.0948, 0.8567], ["N", 0.8936, 0.0902, 0.9109], ["O", 0.3333, 0.6596, 0.963], ["O", 0.2057, 0.0654, 0.6925], ["O", 0.2204, 0.7429, 0.859], ["Sr", 0.3608, 0.4917, 0.775], ["O", 0.1157, 0.3526, 0.8063], ["Sr", 0.7145, 0.5204, 0.7978], ["Ti", 0.2709, 0.9234, 0.8628], ["Ti", 0.9834, 0.885, 0.8187], ["O", 0.0144, 0.0283, 0.964], ["O", 0.7408, 0.3765, 0.7478], ["O", 0.8484, 0.6714, 0.6395], ["Sr", 0.853, 0.5071, 0.6744], ["Ti", 0.9723, 0.2973, 0.7122], ["O", 0.5081, 0.1661, 0.6873], ["O", 0.5309, 0.8684, 0.9143], ["O", 0.3205, 0.9004, 0.6987], ["Ti", 0.3978, 0.8124, 0.7675], ["Ti", 0.7237, 0.9475, 0.9293], ["O", 0.4321, 0.2414, 0.7383], ["O", 0.0521, 0.1862, 0.6988], ["Ti", 0.8961, 0.8075, 0.8874], ["Ti", 0.0165, 0.2671, 0.7715], ["O", 0.3296, 0.6518, 0.6391], ["Sr", 0.514, 0.6066, 0.9251], ["Sr", 0.728, 0.9038, 0.7338], ["O", 0.079, 0.2266, 0.8634], ["N", 0.0773, 0.4279, 0.7479], ["Ti", 0.1481, 0.5131, 0.9418], ["Ti", 0.9129, 0.2585, 0.8851], ["Ti", 0.0052, 0.6794, 0.9414], ["Ti", 0.0273, 0.1813, 0.9402], ["Ti", 0.6672, 0.1365, 0.6673], ["Ti", 0.1727, 0.157, 0.8834], ["Ti", 0.1662, 0.1834, 0.6634], ["Ti", 0.0644, 0.8, 0.7544], ["Sr", 0.5183, 0.8132, 0.8531], ["O", 0.5939, 0.543, 0.7542], ["Ti", 0.75, 0.4628, 0.8917], ["N", 0.0011, 0.5189, 0.9619], ["Sr", 0.5224, 0.6496, 0.6772], ["O", 0.4263, 0.7312, 0.8006], ["O", 0.669, 0.8344, 0.9637], ["O", 0.9791, 0.926, 0.7344], ["O", 0.7462, 0.808, 0.9082], ["N", 0.4961, 0.0084, 0.6405], ["O", 0.7627, 0.2977, 0.8962], ["O", 0.1667, 0.8365, 0.9629], ["N", 0.9472, 0.7562, 0.7884], ["O", 0.6284, 0.4716, 0.6934], ["O", 0.185, 0.8523, 0.6397], ["Sr", 0.0062, 0.8308, 0.6789], ["O", 0.4726, 0.9909, 0.963], ["O", 0.0128, 0.5014, 0.6369], ["O", 0.829, 0.2917, 0.691], ["O", 0.6609, 0.8258, 0.6372], ["O", 0.1741, 0.9585, 0.8294], ["O", 0.1881, 0.6795, 0.9213], ["O", 0.8418, 0.1466, 0.9629], ["O", 0.5112, 0.4884, 0.6378], ["O", 0.6571, 0.325, 0.9636], ["O", 0.9502, 0.3687, 0.8515], ["O", 0.8498, 0.778, 0.8487], ["Ti", 0.69, 0.2033, 0.7688], ["O", 0.3488, 0.3533, 0.6831], ["Ti", 0.9438, 0.1936, 0.8281], ["Ti", 0.164, 0.4975, 0.6549], ["N", 0.1957, 0.7363, 0.7673], ["O", 0.1204, 0.4979, 0.6935], ["O", 0.9684, 0.0452, 0.8095], ["O", 0.232, 0.9958, 0.7493], ["N", 0.3302, 0.1678, 0.6412], ["Ti", 0.3643, 0.8595, 0.9321], ["Sr", 0.332, 0.1582, 0.7955], ["Sr", 0.4506, 0.224, 0.9345], ["O", 0.1643, 0.22, 0.7597], ["O", 0.4703, 0.4544, 0.9648], ["O", 0.6612, 0.3295, 0.6399], ["O", 0.4629, 0.4187, 0.818], ["N", 0.679, 0.9999, 0.6871], ["N", 0.1617, 0.3376, 0.6399], ["Ti", 0.4842, 0.3355, 0.6638], ["O", 0.8614, 0.6776, 0.9642], ["Ti", 0.1396, 0.0931, 0.7289], ["O", 0.58, 0.4336, 0.904], ["Ti", 0.4913, 0.4284, 0.8572], ["Ti", 0.5993, 0.409, 0.7318], ["Ti", 0.7996, 0.9616, 0.6621], ["N", 0.9074, 0.6502, 0.9037], ["N", 0.8311, 0.2096, 0.7969], ["O", 0.467, 0.571, 0.8702], ["O", 0.0237, 0.6795, 0.7217]]}, "definitions": "The barrier for holes is the channel's valence edge less the insulator's, and that for electrons is the insulator's conduction edge less the channel's. By our own rule, the glass's valence edge passes over one filled level for every 20 anions, which in oxides usually puts it 0.2 to 0.7 eV under the highest, and with nitrogen can put it further. Its conduction edge passes over up to as many empty levels that are spread over fewer than ten atoms.", "run_times": ["r²SCAN and HSE06 on the channel's crystal (8 atoms): 8 s on 16 vCPUs (Intel Xeon).", "melt, quench and vibrations of the glass with PET-MAD, 6 runs (102 atoms): 1,636 to 1,842 s each on 4 vCPUs (AMD EPYC).", "r²SCAN relaxation of the glass in the DFT code, 6 runs (102 atoms): 152 to 692 s each on 16 vCPUs (AMD EPYC, Intel Xeon).", "levels of the glass in the DFT code, once with HSE06 and twice with dielectric-dependent PBE0, 6 runs (102 atoms): 375 to 669 s each on 16 vCPUs (Intel Xeon).", "melt and quench of the insulator on the channel with PET-MAD, 10 runs (281 atoms): 1,233 to 2,043 s each on 16 vCPUs (AMD EPYC).", "r²SCAN relaxation of the stack in the DFT code, 10 runs (377 atoms): 285 to 644 s each on 16 vCPUs (AMD EPYC, Intel Xeon)."]}